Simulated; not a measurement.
{"material": "Pt(111) on GeO₂(0001) (quartz structure)", "family": "metal films on oxides and halides", "design": {"metal": "Pt(111)", "substrate": "GeO2(0001)"}, "interface": "Pt(111) on GeO₂(0001) (quartz structure)", "metal_structure": "fcc", "model": "A clean film on a clean face, at 0 K. It is strained to a common cell with at least six of its atoms to a layer, and never to a smaller one or a multiple of that, even where the two lattices match, so it usually meets the face at many different sites. The work of adhesion is the work to part them, or twice the metal's surface energy if that is less. The contact angle follows from it by the Young–Dupré equation.", "method": "r²SCAN+rVV10 with PAW at 450 eV, in the DFT code. The learned potential PET-MAD searched for the face's reconstruction and the film's placing, and DFT relaxed the lowest that it found, with the ceramic's lower half held and the film's outer layers rigid. There is no dipole correction. Each material's crystal and surface energy, and an insulator's band edges, were calculated once beforehand, and aren't among this design's timed runs.", "check_against_measurements": {"summary": "The work of adhesion was compared with published wetting, mostly read at second hand (Harding 1970, Ogino 1973, Li 1992, Gladkikh 2015, and others). Nearly all is of liquid drops, whose works were divided by 0.78, the median ratio of the liquids' measured tensions to the calculated surface energies. On 46 pairs, changes were 0.73 J/m² off, against 0.84 for predicting none, but changes of substrate alone were no better than predicting none, and Fe, Co and Ni on silica came out about 1 J/m² too low. So the least change is supported only for a change of metal. A single contact angle, fitted to all pairs, does better, at 0.60. Pairs that reacted in the laboratory were left out, though some are allowed here, such as Ti on MgO. The angle was not scored, and the height and the barrier are unchecked. Three pairs that were found later, on Y₂O₃ and BaTiO₃, were missed by 0.4 to 0.6 J/m², and leave those figures nearly as they are. Only 16 of the listed crystals were compared, so the rest are unchecked, as are films of Sb, Bi and compounds.", "properties": {"work of adhesion": {"bar": "missed, with an error in a change of 0.73 J/m² where at most 0.45 was allowed, and 73% of signs right where 80% were needed", "least_change_taken_as_resolved": "0.8 J/m²"}}, "failed": {"a work of adhesion's change between two substrates": "an error in a change of 0.68 J/m², against a bar of 0.45 and 0.60 for predicting no change"}}, "work_of_adhesion_J_per_m2": 0.47, "work_to_part_J_per_m2": 0.47, "work_to_part_before_sides_relax_J_per_m2": 0.47, "work_to_part_by_PET_MAD_J_per_m2": 0.12, "given_back_as_sides_relax_J_per_m2": {"film": 0.0, "ceramic": 0.0}, "contact_angle_degrees": 141, "metal_surface_energy_J_per_m2": 2.1, "ceramic_surface_energy_mean_of_both_faces_J_per_m2": 1.03, "in_the_top_angstrom_of_a_cell_of_the_bare_face": "3 O and 2 Ge", "area_angstrom2": 84.0, "film_principal_strains": [-0.0161, -0.0161], "angle_as_laid_between_film_shortest_in_plane_bond_and_face_shortest_repeat_degrees": 13.9, "k_mesh": [3, 3, 1], "electron_barrier_with_HSE06_edges_eV": 1.22, "ceramic_HSE06_gap_on_its_mesh_eV": 5.49, "barrier_range_over_the_middle_atoms_eV": 0.15, "barrier_definition": "The bulk's HSE06 conduction edge, lined up on the electrostatic potential at the slab's middle atoms, less the slab's r²SCAN+rVV10 Fermi level. The range is the span of those atoms' line-ups. That span is between single sites of a thin, relaxed slab, and isn't the mean's error. In 173 test designs the innermost atoms alone moved the mean by at most about 0.25 eV.", "bulk_HSE06_and_r2SCAN_edges_seconds_on_16_CPUs": 22, "structure_relaxed_by_PET_MAD": {"cell_angstrom": [[-4.924, 8.528, 0.0], [-9.848, 0.0, 0.0], [0.0, 0.0, 35.423]], "elements": ["O", "O", "O", "O", "Ge", "Ge", "Ge", "Ge", "O", "O", "O", "O", "O", "O", "O", "O", "Ge", "Ge", "Ge", "Ge", "O", "O", "O", "O", "O", "O", "O", "O", "Ge", "Ge", "Ge", "Ge", "O", "O", "O", "O", "O", "O", "O", "O", "Ge", "Ge", "Ge", "Ge", "O", "O", "O", "O", "O", "O", "O", "O", "Ge", "Ge", "Ge", "Ge", "O", "O", "O", "O", "O", "O", "O", "O", "Ge", "Ge", "Ge", "Ge", "O", "O", "O", "O", "O", "O", "O", "O", "Ge", "Ge", "Ge", "Ge", "O", "O", "O", "O", "O", "O", "O", "O", "Ge", "Ge", "Ge", "Ge", "O", "O", "O", "O", "O", "O", "O", "O", "Ge", "Ge", "Ge", "Ge", "O", "O", "O", "O", "Pt", "Pt", "Pt", "Pt", "Pt", "Pt", "Pt", "Pt", "Pt", "Pt", "Pt", "Pt", "Pt", "Pt", "Pt", "Pt", "Pt", "Pt", "Pt", "Pt", "Pt", "Pt", "Pt", "Pt", "Pt", "Pt", "Pt", "Pt", "Pt", "Pt", "Pt", "Pt", "Pt", "Pt", "Pt", "Pt", "Pt", "Pt", "Pt", "Pt", "Pt", "Pt", "Pt", "Pt", "Pt", "Pt", "Pt", "Pt", "Pt", "Pt", "Pt", "Pt"], "positions_angstrom": [[-6.889, 6.509, 5.597], [-11.812, 6.509, 5.597], [-4.427, 2.244, 5.597], [-9.351, 2.244, 5.597], [-6.109, 7.956, 6.151], [-11.033, 7.956, 6.151], [-3.647, 3.692, 6.151], [-8.571, 3.692, 6.151], [-9.378, 7.963, 5.665], [-14.302, 7.963, 5.665], [-6.916, 3.699, 5.665], [-11.84, 3.699, 5.665], [-2.035, 0.789, 5.5], [-6.959, 0.789, 5.5], [-4.497, 5.053, 5.5], [-9.421, 5.053, 5.5], [-3.617, 0.853, 6.218], [-8.541, 0.853, 6.218], [-6.079, 5.117, 6.218], [-11.003, 5.117, 6.218], [-3.665, 3.722, 7.902], [-8.588, 3.722, 7.902], [-6.127, 7.986, 7.902], [-11.05, 7.986, 7.902], [-3.558, 0.937, 7.98], [-8.482, 0.937, 7.98], [-6.02, 5.201, 7.98], [-10.943, 5.201, 7.98], [-7.49, 8.366, 8.916], [-12.414, 8.366, 8.916], [-5.028, 4.102, 8.916], [-9.952, 4.102, 8.916], [-6.074, 2.77, 9.336], [-10.998, 2.77, 9.336], [-8.536, 7.034, 9.336], [-13.46, 7.034, 9.336], [-1.874, 0.345, 10.434], [-6.797, 0.345, 10.434], [-4.336, 4.609, 10.434], [-9.259, 4.609, 10.434], [-1.106, 1.858, 10.822], [-6.03, 1.858, 10.822], [-3.568, 6.122, 10.822], [-8.492, 6.122, 10.822], [-4.37, 1.641, 11.302], [-9.293, 1.641, 11.302], [-6.831, 5.905, 11.302], [-11.755, 5.905, 11.302], [-1.908, 2.592, 12.193], [-6.832, 2.592, 12.193], [-4.37, 6.856, 12.193], [-9.293, 6.856, 12.193], [-3.562, 2.358, 12.684], [-8.486, 2.358, 12.684], [-6.024, 6.622, 12.684], [-10.948, 6.622, 12.684], [-4.115, 3.916, 13.244], [-9.024, 3.92, 13.251], [-6.58, 8.179, 13.243], [-11.491, 8.181, 13.252], [-3.751, 1.302, 14.078], [-8.675, 1.298, 14.074], [-6.211, 5.568, 14.08], [-11.137, 5.561, 14.074], [-7.65, 8.518, 14.577], [-12.566, 8.524, 14.581], [-5.184, 4.258, 14.578], [-10.101, 4.261, 14.58], [-6.114, 2.842, 15.002], [-11.014, 2.829, 14.986], [-8.576, 7.1, 15.006], [-13.49, 7.102, 14.998], [-1.95, 0.417, 16.089], [-6.883, 0.432, 16.1], [-4.408, 4.685, 16.092], [-9.35, 4.698, 16.105], [-1.301, 1.982, 16.491], [-6.244, 2.0, 16.511], [-3.766, 6.25, 16.502], [-8.702, 6.261, 16.518], [-4.815, 1.687, 17.485], [-9.724, 1.658, 17.468], [-7.278, 5.941, 17.499], [-12.178, 5.944, 17.47], [-2.311, 2.967, 17.525], [-7.249, 2.981, 17.555], [-4.78, 7.214, 17.552], [-9.696, 7.252, 17.564], [-4.857, 1.556, 19.231], [-9.775, 1.528, 19.213], [-7.32, 5.806, 19.244], [-12.226, 5.806, 19.214], [-5.711, 2.879, 19.982], [-10.623, 2.862, 19.954], [-8.164, 7.135, 20.0], [-13.084, 7.124, 19.973], [-5.651, 0.121, 19.818], [-0.727, 0.096, 19.796], [-8.124, 4.373, 19.818], [-3.184, 4.369, 19.778], [-9.755, 7.216, 19.305], [-4.833, 7.186, 19.291], [-7.307, 2.94, 19.295], [-2.368, 2.934, 19.264], [-8.165, 1.533, 19.851], [-3.237, 1.543, 19.842], [-10.62, 5.812, 19.86], [-5.706, 5.796, 19.87], [-17.007, 9.964, 22.982], [-15.113, 7.998, 22.985], [-13.222, 6.027, 22.992], [-16.249, 12.585, 22.983], [-14.353, 10.618, 22.988], [-19.66, 9.305, 22.986], [-17.766, 7.338, 22.98], [-15.87, 5.367, 22.98], [-18.9, 11.929, 22.98], [-12.463, 8.649, 22.979], [-20.42, 6.68, 22.988], [-23.447, 13.239, 22.98], [-21.548, 11.269, 22.991], [-17.354, 11.507, 25.342], [-15.463, 9.542, 25.345], [-13.568, 7.574, 25.344], [-11.673, 5.6, 25.347], [-14.7, 12.164, 25.344], [-20.001, 10.85, 25.346], [-18.112, 8.88, 25.34], [-16.218, 6.917, 25.339], [-19.246, 13.476, 25.342], [-22.654, 10.196, 25.34], [-20.764, 8.223, 25.341], [-18.868, 6.256, 25.34], [-21.895, 12.821, 25.339], [-17.708, 13.049, 27.657], [-15.814, 11.081, 27.657], [-13.92, 9.113, 27.657], [-12.027, 7.145, 27.657], [-10.133, 5.177, 27.657], [-20.359, 12.393, 27.657], [-18.465, 10.425, 27.657], [-16.572, 8.457, 27.657], [-14.678, 6.489, 27.657], [-23.01, 11.737, 27.657], [-21.117, 9.769, 27.657], [-19.223, 7.801, 27.657], [-17.329, 5.833, 27.657], [-16.95, 9.988, 29.923], [-15.056, 8.02, 29.923], [-13.163, 6.052, 29.923], [-16.193, 12.612, 29.923], [-14.299, 10.644, 29.923], [-19.602, 9.332, 29.923], [-17.708, 7.364, 29.923], [-15.814, 5.396, 29.923], [-18.844, 11.956, 29.923], [-12.405, 8.676, 29.923], [-20.359, 6.708, 29.923], [-23.389, 13.268, 29.923], [-21.495, 11.3, 29.923]]}, "structure_relaxed_by_DFT": {"cell_angstrom": [[-4.924, 8.528, 0.0], [-9.848, 0.0, 0.0], [0.0, 0.0, 35.423]], "elements": ["O", "O", "O", "O", "Ge", "Ge", "Ge", "Ge", "O", "O", "O", "O", "O", "O", "O", "O", "Ge", "Ge", "Ge", "Ge", "O", "O", "O", "O", "O", "O", "O", "O", "Ge", "Ge", "Ge", "Ge", "O", "O", "O", "O", "O", "O", "O", "O", "Ge", "Ge", "Ge", "Ge", "O", "O", "O", "O", "O", "O", "O", "O", "Ge", "Ge", "Ge", "Ge", "O", "O", "O", "O", "O", "O", "O", "O", "Ge", "Ge", "Ge", "Ge", "O", "O", "O", "O", "O", "O", "O", "O", "Ge", "Ge", "Ge", "Ge", "O", "O", "O", "O", "O", "O", "O", "O", "Ge", "Ge", "Ge", "Ge", "O", "O", "O", "O", "O", "O", "O", "O", "Ge", "Ge", "Ge", "Ge", "O", "O", "O", "O", "Pt", "Pt", "Pt", "Pt", "Pt", "Pt", "Pt", "Pt", "Pt", "Pt", "Pt", "Pt", "Pt", "Pt", "Pt", "Pt", "Pt", "Pt", "Pt", "Pt", "Pt", "Pt", "Pt", "Pt", "Pt", "Pt", "Pt", "Pt", "Pt", "Pt", "Pt", "Pt", "Pt", "Pt", "Pt", "Pt", "Pt", "Pt", "Pt", "Pt", "Pt", "Pt", "Pt", "Pt", "Pt", "Pt", "Pt", "Pt", "Pt", "Pt", "Pt", "Pt"], "positions_angstrom": [[-6.889, 6.509, 5.597], [-11.812, 6.509, 5.597], [-4.427, 2.244, 5.597], [-9.351, 2.244, 5.597], [-6.109, 7.956, 6.151], [-11.033, 7.956, 6.151], [-3.647, 3.692, 6.151], [-8.571, 3.692, 6.151], [-9.378, 7.963, 5.665], [-14.302, 7.963, 5.665], [-6.916, 3.699, 5.665], [-11.84, 3.699, 5.665], [-2.035, 0.789, 5.5], [-6.959, 0.789, 5.5], [-4.497, 5.053, 5.5], [-9.421, 5.053, 5.5], [-3.617, 0.853, 6.218], [-8.541, 0.853, 6.218], [-6.079, 5.117, 6.218], [-11.003, 5.117, 6.218], [-3.665, 3.722, 7.902], [-8.588, 3.722, 7.902], [-6.127, 7.986, 7.902], [-11.05, 7.986, 7.902], [-3.558, 0.937, 7.98], [-8.482, 0.937, 7.98], [-6.02, 5.201, 7.98], [-10.943, 5.201, 7.98], [-7.49, 8.366, 8.916], [-12.414, 8.366, 8.916], [-5.028, 4.102, 8.916], [-9.952, 4.102, 8.916], [-6.074, 2.77, 9.336], [-10.998, 2.77, 9.336], [-8.536, 7.034, 9.336], [-13.46, 7.034, 9.336], [-1.874, 0.345, 10.434], [-6.797, 0.345, 10.434], [-4.336, 4.609, 10.434], [-9.259, 4.609, 10.434], [-1.106, 1.858, 10.822], [-6.03, 1.858, 10.822], [-3.568, 6.122, 10.822], [-8.492, 6.122, 10.822], [-4.37, 1.641, 11.302], [-9.293, 1.641, 11.302], [-6.831, 5.905, 11.302], [-11.755, 5.905, 11.302], [-1.908, 2.592, 12.193], [-6.832, 2.592, 12.193], [-4.37, 6.856, 12.193], [-9.293, 6.856, 12.193], [-3.562, 2.358, 12.684], [-8.486, 2.358, 12.684], [-6.024, 6.622, 12.684], [-10.948, 6.622, 12.684], [-4.119, 3.915, 13.236], [-9.031, 3.92, 13.24], [-6.589, 8.178, 13.23], [-11.502, 8.179, 13.24], [-3.768, 1.287, 14.058], [-8.69, 1.286, 14.056], [-6.225, 5.555, 14.061], [-11.151, 5.55, 14.056], [-7.668, 8.504, 14.569], [-12.584, 8.512, 14.576], [-5.198, 4.247, 14.574], [-10.115, 4.25, 14.574], [-6.129, 2.829, 14.975], [-11.029, 2.816, 14.957], [-8.589, 7.082, 14.981], [-13.511, 7.092, 14.977], [-1.952, 0.408, 16.061], [-6.882, 0.423, 16.074], [-4.412, 4.679, 16.07], [-9.351, 4.688, 16.081], [-1.302, 1.972, 16.476], [-6.245, 1.991, 16.499], [-3.769, 6.244, 16.496], [-8.701, 6.251, 16.51], [-4.802, 1.673, 17.439], [-9.712, 1.638, 17.42], [-7.262, 5.926, 17.457], [-12.163, 5.936, 17.425], [-2.315, 2.964, 17.487], [-7.255, 2.976, 17.522], [-4.784, 7.208, 17.532], [-9.694, 7.249, 17.536], [-4.839, 1.571, 19.196], [-9.759, 1.544, 19.177], [-7.303, 5.822, 19.214], [-12.21, 5.824, 19.182], [-5.682, 2.914, 19.914], [-10.593, 2.904, 19.876], [-8.134, 7.17, 19.942], [-13.055, 7.158, 19.917], [-5.652, 0.14, 19.759], [-0.729, 0.118, 19.745], [-8.126, 4.39, 19.761], [-3.19, 4.39, 19.712], [-9.742, 7.232, 19.288], [-4.821, 7.204, 19.284], [-7.295, 2.956, 19.274], [-2.356, 2.954, 19.236], [-8.144, 1.532, 19.793], [-3.214, 1.548, 19.785], [-10.599, 5.812, 19.807], [-5.688, 5.8, 19.829], [-16.979, 9.975, 22.954], [-15.085, 8.011, 22.951], [-13.19, 6.04, 22.96], [-16.22, 12.599, 22.958], [-14.327, 10.631, 22.961], [-19.631, 9.319, 22.958], [-17.737, 7.352, 22.945], [-15.839, 5.383, 22.948], [-18.871, 11.944, 22.957], [-12.433, 8.664, 22.953], [-20.39, 6.693, 22.954], [-23.417, 13.251, 22.949], [-21.52, 11.286, 22.957], [-17.352, 11.506, 25.283], [-15.459, 9.54, 25.283], [-13.566, 7.573, 25.282], [-11.671, 5.602, 25.285], [-14.699, 12.164, 25.284], [-20.001, 10.85, 25.285], [-18.109, 8.88, 25.281], [-16.217, 6.915, 25.276], [-19.247, 13.476, 25.283], [-22.653, 10.195, 25.283], [-20.762, 8.225, 25.282], [-18.866, 6.258, 25.277], [-21.895, 12.82, 25.278], [-17.726, 13.039, 27.581], [-15.832, 11.071, 27.581], [-13.939, 9.103, 27.581], [-12.045, 7.135, 27.581], [-10.151, 5.167, 27.581], [-20.377, 12.383, 27.581], [-18.484, 10.415, 27.581], [-16.59, 8.447, 27.581], [-14.696, 6.479, 27.581], [-23.029, 11.727, 27.581], [-21.135, 9.759, 27.581], [-19.241, 7.791, 27.581], [-17.347, 5.823, 27.581], [-16.969, 9.978, 29.848], [-15.075, 8.009, 29.848], [-13.181, 6.041, 29.848], [-16.211, 12.602, 29.848], [-14.317, 10.634, 29.848], [-19.62, 9.322, 29.848], [-17.726, 7.354, 29.848], [-15.832, 5.385, 29.848], [-18.862, 11.946, 29.848], [-12.424, 8.666, 29.848], [-20.377, 6.698, 29.848], [-23.407, 13.258, 29.848], [-21.514, 11.29, 29.848]]}, "run_times": ["search of a film's placings with PET-MAD (160 atoms): 139 s on 16 vCPUs (AMD EPYC).", "r²SCAN+rVV10 relaxation of a slab, 5 runs (52 to 160 atoms): 62 to 1,651 s each on 16 vCPUs (AMD EPYC, Intel Xeon).", "r²SCAN+rVV10 levels of a slab (160 atoms): 200 s on 16 vCPUs (Intel Xeon)."]}